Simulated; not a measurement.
{"formula": "WNi2Pt", "space_group": "Pnma", "property": "electric field gradients and quadrupole couplings", "method": {"name": "r²SCAN", "program": "our DFT code", "known_error": "These runs use's own PAW data, which differ from the ground state's."}, "notes": ["The gradients are for atoms at rest. Vzz is the tensor's principal value of largest size. A coupling is the size of eQVzz/h, for the isotope's tabulated quadrupole moment Q (Stone, IAEA, INDC(NDS)-0833, 2021). A site's number counts its element's sites in the structure's order.", "Spin–orbit coupling is left out, which can move the gradients at and beside W and Pt. In our tests it moved some heavy elements' by next to nothing, and Bi's in Bi₂Se₃ by over half.", "We haven't compared a gradient at W and Pt with measurement, so the known error doesn't cover it."], "caution": "Some of these results are doubtful; see the notes after them.", "structure": {"cell": {"a": 9.242, "b": 4.312, "c": 5.161}, "sites": [["W", "4c", 0.0745, 0.25, 0.2347], ["Ni", "4c", 0.0769, 0.25, 0.7545], ["Ni", "4c", 0.3345, 0.25, 0.4985], ["Pt", "4c", 0.3298, 0.25, 0.9957]], "relaxed_in": "r²SCAN", "starting_structure": "a guess, made by putting other elements into another crystal's structure, and relaxing or resizing it with learned potentials"}, "values": {"sites": {"W": {"Vzz_1e21_V_per_m2": 7.39, "asymmetry": 0.24}, "Ni1": {"Vzz_1e21_V_per_m2": 2.02, "asymmetry": 0.6, "isotope": "61Ni", "quadrupole_coupling_size_MHz": 7.92, "highest_NQR_line_MHz": 4.19}, "Ni2": {"Vzz_1e21_V_per_m2": -1.43, "asymmetry": 0.62, "isotope": "61Ni", "quadrupole_coupling_size_MHz": 5.6, "highest_NQR_line_MHz": 2.97}, "Pt": {"Vzz_1e21_V_per_m2": -2.86, "asymmetry": 0.57, "Vzz_axis": "along its bonds to Ni and W"}}}, "ground_state": {"method": "r²SCAN", "program": "our DFT code", "energy_above_hull_meV_per_atom": 0, "magnetic_order": "none"}, "notes_on_the_results": {"notes": ["By Löwdin's projections in our DFT code, Pt's d orbitals hold 8.88 electrons, and dxy + dx²−y² − (dxz + dyz)/2 − dz² is +0.05, with z along the axis of Vzz. These counts move charge from anions to cations, so they compare only between sites with like neighbours, and to about 0.03 electron. A positive imbalance makes Vzz more positive, but uneven p orbitals, which aren't counted, often outweigh it.", "The gradient at Pt is what is left of large parts that cancel.", "The gradient at Ni1 and Ni2 is less sure than the known error says. In our repeats of gradients over 0.3 × 10²¹ V/m² that passed our other checks, our DFT code's and VASP's sizes differed by over a quarter at 17 of 48 sites of Ni, against 4% of the sites of most other elements.", "At W, Ni1 and Ni2, a coarser mesh of k-points may change the gradient by up to a quarter, or by 0.04 × 10²¹ V/m² where it is small."]}, "run_times": {"this_property": ["Our DFT code, r²SCAN single point with electric field gradients (16 atoms, 900 k-points): 55 s on 4 vCPUs (AMD EPYC).", "Our DFT code, r²SCAN single point with electric field gradients on a coarser k-mesh as a check (16 atoms, 432 k-points): 57 s on 4 vCPUs (Intel Xeon).", "Our DFT code, r²SCAN single point (16 atoms, 432 k-points): 28 s on 16 vCPUs (AMD EPYC).", "Together these used 15 vCPU-minutes."]}}